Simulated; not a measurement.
{"formula": "HgCl2·H2O", "space_group": "Cmc2_1", "property": "refractive index and optical absorption", "method": {"name": "r²SCAN+rVV10 by independent particles, moved to HSE06's gap, without excitons, local fields, phonons or spin–orbit coupling", "program": "dft", "known_error": "In our tests on 54 crystals with direct gaps over 1.2 eV, it missed the refractive index measured below the gap by 3% on average, while Abbe numbers were about a quarter too high, and absorption near the edge was often only half the measured."}, "notes": ["Local fields would lower the index and the absorption most for light polarised perpendicular to its chains. If p, d or f levels of Hg form a band edge, spin–orbit coupling mixes them, which can brighten a weak or forbidden transition, though not one that parity forbids, and can shrink the spread between polarisations.", "The onsets share the error of HSE06's gap. In our tests on 150 semiconductors to which it gave 1 to 4 eV, HSE06 missed the measured gap by 0.3 eV on average, and was up to about 1 eV too narrow in ionic ones.", "The remaining notes are on the crystal's structure and ground state.", "The gap in r²SCAN+rVV10 is typically 20 to 30% too narrow, by our tests."], "caution": "The crystal's structure or ground state is in some doubt; see the notes after the results.", "structure": {"cell": {"a": 8.712, "b": 6.984, "c": 7.055}, "sites": [["Hg", "4a", 0, 0.0925, 0], ["O", "4a", 0, 0.4266, 0.0498], ["H", "8b", 0.0892, 0.4547, 0.1288], ["Cl", "8b", 0.1999, -0.065, 0.7811]], "relaxed_in": "r²SCAN+rVV10", "starting_structure": "a calculated one from the Alexandria database"}, "values": {"refractive_index_at_long_wavelengths": 1.83, "electronic_permittivity": 3.33, "refractive_index_at_589_nm": 1.87, "refractive_index_at_589_nm_by_polarisation": {"along a": 1.93, "along b": 1.75, "along c": 1.93}, "birefringence_at_long_wavelengths": 0.164, "birefringence_at_589_nm": 0.179, "abbe_number": 23, "onset_of_direct_absorption_at_1_per_μm_eV": 3.74, "onset_above_band_gap_eV": 0.61, "onset_of_direct_absorption_at_10_per_μm_eV": 4.52, "direct_absorption_at_589_nm_per_μm": 0, "efficiency_of_an_ideal_solar_cell_0.5_μm_thick_by_direct_absorption_percent": 0.6}, "ground_state": {"method": "r²SCAN+rVV10", "program": "dft", "energy_above_hull_meV_per_atom": 80, "magnetic_order": "none"}, "notes_on_the_results": {"notes": ["Every transition is moved up by 0.87 eV, which makes the least direct gap 3.27 eV, as in HSE06. The band gap in HSE06 is 3.12 eV, and without phonons nothing is absorbed between the two.", "The transition across r²SCAN+rVV10's least direct gap, at Γ, is forbidden or nearly so: its Kane energy 2|p|²/m is under 0.01 eV. The first transition at that point whose mean Kane energy is 1 eV or more lies 0.44 eV higher.", "Direct absorption that is under 1 per μm, but can still matter in a thick piece, begins at the least direct gap of 3.27 eV.", "Some polarisation reaches 1 per μm at 3.71 eV, and at 4.07 eV all of them do, a spread of 0.36 eV. By axis, it is first reached at 4.07 eV along a, 3.71 eV along b and 3.79 eV along c.", "Up to 10 eV, the mean ε₂, smoothed by 0.1 eV, has a peak of 3.5 at 6.9 eV.", "Sunlight (AM1.5G) offers 1.3 mA/cm² above the band gap of 3.12 eV, of which a film 500 nm thick on a mirror, with no reflection at its front, absorbs 0.2 by direct transitions. With only the radiative loss of a perfect absorber with that gap, a film's efficiency would be 0.6%.", "The remaining notes are on the crystal's structure and ground state.", "The crystal's relaxation moved far from the starting structure."]}, "run_times": {"this_property": ["HSE06 single point with band energies (12 atoms, 48 k-points, bands at 3 k-points): 12 s on 16 vCPUs (Intel Xeon).", "r²SCAN+rVV10 single point with independent-particle optics (12 atoms, 72 k-points, 36-point k-mesh for the optics, 85 bands, k·p interpolation between the k-points): 54 s on 4 vCPUs (Intel Xeon).", "r²SCAN+rVV10 single point with independent-particle optics (12 atoms, 72 k-points, 1 k-point for the optics, 19 empty bands): 30 s on 4 vCPUs (Intel Xeon).", "Together these used 8.8 vCPU-minutes."]}}